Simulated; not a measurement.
{"formula": "WSe2", "space_group": "P6_3/mmc", "property": "a dopant's or impurity's charge states, levels and formation energy", "of": {"defect": "Ba on W's site"}, "series": ["Guests on W's site in WSe2 (P6_3/mmc)", "Ba on W's site in different crystals"], "results": {"r²SCAN+rVV10": {"method": {"name": "r²SCAN+rVV10 supercell at one k-point, searched from several starting structures in PBEsol, corrected for its size, and set against HSE06's band edges, with the energies of the states that are stable or nearly so from a larger supercell of 114 atoms at four k-points", "program": "VASP 6.6.1 for the supercells and the alignment of the band edges, and our DFT code for the host's permittivities, gap in HSE06 and competing phases, with our own scripts for the search, the relaxations and the size correction", "known_error": "As it's run here, against 16 measured levels of s and p elements on a site (12 in Si or Ge), this method was 0.09 eV off on average, or 7% of the gap (34% at worst), where guessing mid-gap is 31% off. That passed our mark. It gave no value for 2 more. The tests of the method as it's run here weren't blind: the calculation, and our rules for which values count, were refined after results on those cases had been seen, though nothing was fitted to them. Formation energies were checked only for 8 interstitial 3d metals in Si, and were 0.43 eV (16%) from measured ones on average, and mostly too low.", "formation_energies": "They are VASP's, all raised by 0.01 eV, which is our DFT code's difference from it on single points at a charge of −1, each with its own elements. That is because VASP's PAW files here are lighter."}, "values": {"host_band_gap_in_HSE06_eV": 1.5, "stable_charges": null, "transition_levels": [{"charges": "+1/0", "above_valence_band_eV": null, "below_conduction_band_eV": null}, {"charges": "0/-1", "above_valence_band_eV": null, "below_conduction_band_eV": null}, {"charges": "-1/-2", "above_valence_band_eV": 1.0, "below_conduction_band_eV": 0.5}, {"charges": "-2/-3", "above_valence_band_eV": 1.27, "below_conduction_band_eV": 0.24}], "formation_energy_with_fermi_level_at_valence_band_top_eV": {"+2": 7.39, "+1": 7.01, "0": null, "-1": 7.56, "-2": 8.56, "-3": 9.82, "-4": 11.47}, "formation_energy_with_fermi_level_in_mid_gap_eV": null, "growth_for_these_energies": {"favours_the_defect": "most", "chemical_potentials_from_elements_at_0_K_eV": {"Ba": -4.64, "W": -1.56}, "in_equilibrium_with": ["solid BaSe₃ from the Materials Project", "solid BaSe from the Materials Project"]}, "unpaired_electrons": {"+1": 1, "0": null, "-1": 1, "-2": null, "-3": 1}, "capture_of_a_carrier": {"charge_before": -2, "captures": "hole", "zero_phonon_line_eV": 1.0, "relaxation_energy_eV": 0.05, "mean_phonon_energy_meV": null, "huang_rhys_factor": null, "classical_barrier_to_nonradiative_capture_eV": null, "emission_peak_if_radiative_eV": 0.95, "emission_width_at_300_K_eV": 0.11}}, "bader_charges": {"method": "Bader's partition of r²SCAN+rVV10's density in our DFT code, on VASP's structures and spins, in units of e. They are usually much smaller than formal charges.", "by_the_cell's_charge": {"+1": {"guest": 1.15, "atom_that_it_replaces": 1.18, "nearest_neighbours": [{"element": "Se", "count": 6, "mean_charge": -0.58, "in_the_perfect_crystal": -0.59}]}, "0": {"guest": 1.13, "atom_that_it_replaces": 1.18, "nearest_neighbours": [{"element": "Se", "count": 6, "mean_charge": -0.64, "in_the_perfect_crystal": -0.59}]}, "−1": {"guest": 1.1, "atom_that_it_replaces": 1.18, "nearest_neighbours": [{"element": "W", "count": 4, "mean_charge": 1.15, "in_the_perfect_crystal": 1.17}, {"element": "Se", "count": 6, "mean_charge": -0.68, "in_the_perfect_crystal": -0.59}]}, "−2": {"guest": 1.07, "atom_that_it_replaces": 1.18, "nearest_neighbours": [{"element": "W", "count": 4, "mean_charge": 1.12, "in_the_perfect_crystal": 1.17}, {"element": "Se", "count": 6, "mean_charge": -0.71, "in_the_perfect_crystal": -0.59}]}, "−3": {"guest": 1.05, "atom_that_it_replaces": 1.18, "nearest_neighbours": [{"element": "W", "count": 6, "mean_charge": 1.09, "in_the_perfect_crystal": 1.17}, {"element": "Se", "count": 6, "mean_charge": -0.74, "in_the_perfect_crystal": -0.59}]}}}, "second_code": {"method": "Our DFT code repeated the stable states in r²SCAN+rVV10 as single points on VASP's structures and spins, with its own PAW files and its own energies of the elements. It then searched each for a lower electronic state, with the spin free and the atoms held. The structures, the band edges, any change in a larger supercell and any hydrogen-like estimate are taken from the first calculation, so those aren't checked.", "levels_above_valence_band": {"(−1/−2)": {"VASP_eV": 1.0, "dft_eV": 1.01, "difference_as_percent_of_the_gap": 0.9}, "(−2/−3)": {"VASP_eV": 1.27, "dft_eV": 1.26, "difference_as_percent_of_the_gap": -0.1}}, "search_by_charge": {"+1": "It found no state more than 0.05 eV lower.", "0": "It found no state more than 0.05 eV lower.", "−1": "It found no state more than 0.05 eV lower.", "−2": "It found no state more than 0.05 eV lower.", "−3": "It found no state more than 0.05 eV lower."}}, "g0w0": {"method": "Our DFT code ran G₀W₀ from r²SCAN, without spin–orbit coupling, on the host's own cell, with a k-mesh of 5×5×2, and on the defect's closed shells, with the supercell's 54 sites and one k-point. A closed shell's quasiparticle gives the level with the atoms held, and our own code corrects that for the cell's size, taking its charge as a point. It also adds the change that treating the layers as dielectric slabs makes to r²SCAN+rVV10's level in that cell. VASP's energy of the relaxation that follows is added where an electron leaves, and subtracted where one arrives. A level that takes several electrons at once is the mean of its steps. These levels weren't converged in the cell's size or checked against measurements, and a d or f level can depend strongly on the functional from which G₀W₀ starts.", "host's_gap_eV": 1.48, "levels": {"(−1/−2)": {"r²SCAN+rVV10's_level_as_percent_of_HSE06's_gap": 66, "G₀W₀'s_level_above_its_valence_band_eV": 1.01, "as_percent_of_its_gap": 69, "steps": [{"from_charge": -2, "to_charge": -1, "G₀W₀'s_level_with_the_atoms_held_eV": 0.91, "r²SCAN+rVV10's_relaxation_energy_eV": 0.05, "change_in_a_larger_supercell_eV": 0.06}]}, "(−2/−3)": {"r²SCAN+rVV10's_level_as_percent_of_HSE06's_gap": 84, "G₀W₀'s_level_above_its_valence_band_eV": 1.32, "as_percent_of_its_gap": 89, "steps": [{"from_charge": -2, "to_charge": -3, "G₀W₀'s_level_with_the_atoms_held_eV": 1.52, "r²SCAN+rVV10's_relaxation_energy_eV": 0.1, "change_in_a_larger_supercell_eV": -0.1}]}}}}, "HSE06": {"method": {"name": "HSE06 supercell at one k-point, with the atoms relaxed from where r²SCAN+rVV10 left them after a search in PBEsol, and corrected for its size, with r²SCAN+rVV10's changes of energy in a larger supercell of 114 atoms at four k-points", "program": "Our DFT code, after the semilocal runs in VASP 6.6.1, with our own scripts for the search, the relaxations and the size correction", "known_error": "As it's run here, against 18 measured levels of s and p elements on a site (13 in Si or Ge), this method was 0.08 eV off on average, or 9% of the gap (36% at worst), and mostly too high, where guessing mid-gap is 32% off. That passed our mark. The tests of the method as it's run here weren't blind: the calculation, and our rules for which values count, were refined after results on those cases had been seen, though nothing was fitted to them."}, "values": {"host_band_gap_eV": 1.51, "stable_charges": null, "transition_levels": [{"charges": "+1/0", "above_valence_band_eV": null, "below_conduction_band_eV": null}, {"charges": "0/-1", "above_valence_band_eV": null, "below_conduction_band_eV": null}, {"charges": "-1/-2", "above_valence_band_eV": 0.92, "below_conduction_band_eV": 0.59}, {"charges": "-2/-3", "above_valence_band_eV": 1.24, "below_conduction_band_eV": 0.27}], "capture_of_a_carrier": {"charge_before": -2, "captures": "hole", "zero_phonon_line_eV": 0.92, "relaxation_energy_eV": 0.05, "mean_phonon_energy_meV": null, "huang_rhys_factor": null, "classical_barrier_to_nonradiative_capture_eV": null, "emission_peak_if_radiative_eV": 0.87, "emission_width_at_300_K_eV": 0.12}}, "second_code": {"method": "For a random sample, VASP repeated this study in HSE06 with its own PAW files, from the same structures of r²SCAN's, which it relaxed. It shares the host's gap, the step from the supercell's k-point to the valence-band top, the permittivity and r²SCAN's changes in a larger supercell. It tried only the spins that r²SCAN had, and made no search for a lower state.", "levels_above_valence_band": {"(−1/−2)": {"dft_eV": 0.92, "VASP_eV": 0.92, "difference_as_percent_of_the_gap": 0.1}, "(−2/−3)": {"dft_eV": 1.24, "VASP_eV": 1.25, "difference_as_percent_of_the_gap": 0.4}}}}, "DD-RSH-CAM": {"method": {"name": "DD-RSH-CAM supercell at one k-point, with the atoms relaxed from where r²SCAN+rVV10 left them after a search in PBEsol, and also from where the other hybrid did, and corrected for its size, with r²SCAN+rVV10's changes of energy in a larger supercell of 114 atoms at four k-points", "program": "Our DFT code, after the semilocal runs in VASP 6.6.1, with our own scripts for the search, the relaxations and the size correction", "known_error": "As it's run here, against 16 measured levels of s and p elements on a site (13 in Si or Ge), this method was 0.10 eV off on average, or 10% of the gap (42% at worst), and mostly too high, where guessing mid-gap is 31% off. That passed our mark. It gave no value for 2 more. The tests of the method as it's run here weren't blind: the calculation, and our rules for which values count, were refined after results on those cases had been seen, though nothing was fitted to them."}, "values": {"host_band_gap_eV": 1.51, "stable_charges": null, "transition_levels": [{"charges": "+1/0", "above_valence_band_eV": null, "below_conduction_band_eV": null}, {"charges": "0/-1", "above_valence_band_eV": null, "below_conduction_band_eV": null}, {"charges": "-1/-2", "above_valence_band_eV": 1.0, "below_conduction_band_eV": 0.51}, {"charges": "-2/-3", "above_valence_band_eV": 1.2, "below_conduction_band_eV": 0.31}], "capture_of_a_carrier": {"charge_before": -2, "captures": "hole", "zero_phonon_line_eV": 1.0, "relaxation_energy_eV": 0.05, "mean_phonon_energy_meV": null, "huang_rhys_factor": null, "classical_barrier_to_nonradiative_capture_eV": null, "emission_peak_if_radiative_eV": 0.95, "emission_width_at_300_K_eV": 0.11}}, "second_code": {"method": "For a random sample, VASP repeated this study in DD-RSH-CAM with its own PAW files, from the same structures of r²SCAN's, which it relaxed. It shares the host's gap, the step from the supercell's k-point to the valence-band top, the permittivity and r²SCAN's changes in a larger supercell. It tried only the spins that r²SCAN had, and made no search for a lower state.", "levels_above_valence_band": {"(−1/−2)": {"dft_eV": 1.0, "VASP_eV": 1.02, "difference_as_percent_of_the_gap": 1.3}, "(−2/−3)": {"dft_eV": 1.2, "VASP_eV": 1.21, "difference_as_percent_of_the_gap": 0.7}}}}}, "agreement": "This defect has no settled list of stable charges in r²SCAN+rVV10, HSE06 or DD-RSH-CAM, so the functionals aren't compared on those, or on whether it has donor or acceptor levels. Of the levels that can be compared, (−1/−2) differs most: r²SCAN+rVV10, HSE06 and DD-RSH-CAM put it 67%, 61% and 66% of the way up their gaps, and differ by 6% of the gap. Levels that aren't settled in r²SCAN+rVV10, HSE06 and DD-RSH-CAM are left out of this comparison, and may differ more. These results aren't independent: the hybrids start from r²SCAN+rVV10's structures and spins, or from each other's, and try no other charge, and r²SCAN+rVV10 takes HSE06's band edges. At a charge of −2 their spins differ, with a net moment of 0 μB in r²SCAN+rVV10, 2 μB in HSE06 and 0 μB in DD-RSH-CAM.", "explaining_quantities": {"about": "These are for the first supercell, and the charges that came out stable, except those whose energy is only an estimate. Each functional relaxes from the last one's structure, and stops once it's predicted to gain under 8 meV more (16 in r²SCAN, after its first step), so distances may be a few hundredths of an Å off its own minimum, or still the last one's. One k-point can split bonds that should be equal, by as much as 6% for a soft centre in a narrow gap, and so a splitting of that size doesn't show a real distortion. A guest's move off its site may be false too. Orbitals are Kohn–Sham ones at the supercell's one k-point, which misses the band edges, and count from that functional's own valence-band top with no correction for the cell's charge, so they aren't transition levels. The nearest atoms needn't all be bonded.", "host_band_edges_on_r²SCAN+rVV10's_structure_with_the_mean_potentials_aligned": {"r²SCAN+rVV10": {"valence_band_top_eV": 0.0, "conduction_band_bottom_eV": 1.12}, "HSE06": {"valence_band_top_eV": -0.2, "conduction_band_bottom_eV": 1.3}}, "host_static_permittivity_in_r²SCAN_principal_values": [6.3, 14.6, 14.6], "r²SCAN+rVV10": {"moments_and_shares": "within VASP's atomic spheres", "nearest_atoms_of_the_replaced_atom_Å": {"Se": [2.52, 2.52, 2.53, 2.53, 2.53, 2.53]}, "by_charge": {"+1": {"is_settled": false, "nearest_atoms_Å": {"Se": [2.78, 2.79, 2.79, 3.05, 3.05, 3.06]}, "guest_off_its_site_Å": 0.62, "largest_move_of_a_host_atom_Å": 0.64, "the_cell's_moment_μB": 1, "moment_on_the_guest_μB": 0.02, "highest_filled_orbital": {"eV": -0.22, "percent_on_the_guest": 1}, "lowest_empty_orbital": {"eV": -0.08, "percent_on_the_guest": 3}}, "0": {"is_settled": false, "nearest_atoms_Å": {"Se": [2.82, 2.82, 2.83, 2.96, 2.96, 2.97], "W": [3.48, 3.48, 3.49, 3.5, 3.5, 3.5]}, "guest_off_its_site_Å": 0.36, "largest_move_of_a_host_atom_Å": 0.54, "the_cell's_moment_μB": 0, "highest_filled_orbital": {"eV": -0.06, "percent_on_the_guest": 4}, "lowest_empty_orbital": {"eV": 0.23, "percent_on_the_guest": 2}}, "-1": {"is_settled": false, "no_atom_moved_in_this_functional": true, "nearest_atoms_Å": {"Se": [2.86, 2.87, 2.86, 2.89, 2.89, 2.9], "W": [3.41, 3.42, 3.44, 3.46, 3.49, 3.5]}, "guest_off_its_site_Å": 0.09, "largest_move_of_a_host_atom_Å": 0.42, "the_cell's_moment_μB": 1, "moment_on_the_guest_μB": 0.02, "highest_filled_orbital": {"eV": 0.19, "percent_on_the_guest": 3}, "lowest_empty_orbital": {"eV": 0.57, "percent_on_the_guest": 2}}, "-2": {"is_settled": false, "no_atom_moved_in_this_functional": true, "nearest_atoms_Å": {"Se": [2.87, 2.87, 2.88, 2.88, 2.88, 2.89], "W": [3.37, 3.38, 3.43, 3.44, 3.51, 3.51]}, "guest_off_its_site_Å": 0.08, "largest_move_of_a_host_atom_Å": 0.4, "the_cell's_moment_μB": 0, "highest_filled_orbital": {"eV": 0.59, "percent_on_the_guest": 2}, "lowest_empty_orbital": {"eV": 0.99, "percent_on_the_guest": 3}}, "-3": {"is_settled": false, "no_atom_moved_in_this_functional": true, "nearest_atoms_Å": {"Se": [2.86, 2.86, 2.87, 2.87, 2.88, 2.88], "W": [3.38, 3.39, 3.41, 3.42, 3.45, 3.45]}, "guest_off_its_site_Å": 0.05, "largest_move_of_a_host_atom_Å": 0.39, "the_cell's_moment_μB": 1, "moment_on_the_guest_μB": 0.03, "highest_filled_orbital": {"eV": 0.93, "percent_on_the_guest": 2}, "lowest_empty_orbital": {"eV": 1.27, "percent_on_the_guest": 2}}}}, "HSE06": {"moments_and_shares": "Hirshfeld's and Voronoi's, in our DFT code", "nearest_atoms_of_the_replaced_atom_Å": {"Se": [2.52, 2.52, 2.52, 2.52, 2.52, 2.52]}, "by_charge": {"+1": {"is_settled": false, "nearest_atoms_Å": {"Se": [2.78, 2.79, 2.79, 3.03, 3.04, 3.05]}, "guest_off_its_site_Å": 0.62, "largest_move_of_a_host_atom_Å": 0.64, "the_cell's_moment_μB": 1, "moment_on_the_guest_μB": 0.05, "highest_filled_orbital": {"eV": -0.27, "percent_on_the_guest": 1}, "lowest_empty_orbital": {"eV": 0.13, "percent_on_the_guest": 4}}, "0": {"is_settled": false, "nearest_atoms_Å": {"Se": [2.82, 2.82, 2.82, 2.96, 2.96, 2.96], "W": [3.48, 3.48, 3.48, 3.49, 3.5, 3.5]}, "guest_off_its_site_Å": 0.36, "largest_move_of_a_host_atom_Å": 0.53, "the_cell's_moment_μB": 0, "highest_filled_orbital": {"eV": -0.15, "percent_on_the_guest": 4}, "lowest_empty_orbital": {"eV": 0.56, "percent_on_the_guest": 5}}, "-1": {"is_settled": false, "nearest_atoms_Å": {"Se": [2.85, 2.86, 2.86, 2.88, 2.89, 2.89], "W": [3.41, 3.42, 3.44, 3.45, 3.48, 3.48]}, "guest_off_its_site_Å": 0.08, "largest_move_of_a_host_atom_Å": 0.42, "the_cell's_moment_μB": 1, "moment_on_the_guest_μB": 0.07, "highest_filled_orbital": {"eV": 0.14, "percent_on_the_guest": 6}, "lowest_empty_orbital": {"eV": 0.98, "percent_on_the_guest": 5}}, "-2": {"is_settled": false, "no_atom_moved_in_this_functional": true, "nearest_atoms_Å": {"Se": [2.86, 2.86, 2.87, 2.87, 2.87, 2.87], "W": [3.42, 3.42, 3.42, 3.42, 3.43, 3.44]}, "guest_off_its_site_Å": 0.01, "largest_move_of_a_host_atom_Å": 0.36, "the_cell's_moment_μB": 2, "moment_on_the_guest_μB": 0.14, "highest_filled_orbital": {"eV": 0.52, "percent_on_the_guest": 5}, "lowest_empty_orbital": {"eV": 1.34, "percent_on_the_guest": 6}}, "-3": {"is_settled": false, "nearest_atoms_Å": {"Se": [2.84, 2.85, 2.86, 2.87, 2.87, 2.87], "W": [3.38, 3.39, 3.41, 3.42, 3.43, 3.44]}, "guest_off_its_site_Å": 0.04, "largest_move_of_a_host_atom_Å": 0.38, "the_cell's_moment_μB": 1, "moment_on_the_guest_μB": 0.07, "highest_filled_orbital": {"eV": 1.0, "percent_on_the_guest": 6}, "lowest_empty_orbital": {"eV": 1.71, "percent_on_the_guest": 4}}}}, "DD-RSH-CAM": {"moments_and_shares": "Hirshfeld's and Voronoi's, in our DFT code", "nearest_atoms_of_the_replaced_atom_Å": {"Se": [2.52, 2.52, 2.52, 2.52, 2.52, 2.52]}, "by_charge": {"+1": {"is_settled": false, "nearest_atoms_Å": {"Se": [2.78, 2.8, 2.8, 3.04, 3.05, 3.06]}, "guest_off_its_site_Å": 0.62, "largest_move_of_a_host_atom_Å": 0.64, "the_cell's_moment_μB": 1, "moment_on_the_guest_μB": 0.06, "highest_filled_orbital": {"eV": -0.25, "percent_on_the_guest": 1}, "lowest_empty_orbital": {"eV": 0.23, "percent_on_the_guest": 4}}, "0": {"is_settled": false, "nearest_atoms_Å": {"Se": [2.82, 2.82, 2.83, 2.96, 2.97, 2.97], "W": [3.48, 3.48, 3.48, 3.49, 3.5, 3.5]}, "guest_off_its_site_Å": 0.36, "largest_move_of_a_host_atom_Å": 0.54, "the_cell's_moment_μB": 0, "highest_filled_orbital": {"eV": -0.09, "percent_on_the_guest": 5}, "lowest_empty_orbital": {"eV": 0.59, "percent_on_the_guest": 5}}, "-1": {"is_settled": false, "nearest_atoms_Å": {"Se": [2.86, 2.87, 2.87, 2.89, 2.89, 2.9], "W": [3.41, 3.42, 3.44, 3.45, 3.48, 3.48]}, "guest_off_its_site_Å": 0.08, "largest_move_of_a_host_atom_Å": 0.42, "the_cell's_moment_μB": 1, "moment_on_the_guest_μB": 0.07, "highest_filled_orbital": {"eV": 0.14, "percent_on_the_guest": 6}, "lowest_empty_orbital": {"eV": 0.98, "percent_on_the_guest": 5}}, "-2": {"is_settled": false, "nearest_atoms_Å": {"Se": [2.87, 2.87, 2.88, 2.88, 2.89, 2.89], "W": [3.38, 3.39, 3.44, 3.45, 3.5, 3.5]}, "guest_off_its_site_Å": 0.06, "largest_move_of_a_host_atom_Å": 0.4, "the_cell's_moment_μB": 0, "highest_filled_orbital": {"eV": 0.6, "percent_on_the_guest": 6}, "lowest_empty_orbital": {"eV": 1.37, "percent_on_the_guest": 4}}, "-3": {"is_settled": false, "nearest_atoms_Å": {"Se": [2.85, 2.86, 2.87, 2.87, 2.88, 2.88], "W": [3.38, 3.39, 3.41, 3.41, 3.44, 3.44]}, "guest_off_its_site_Å": 0.04, "largest_move_of_a_host_atom_Å": 0.39, "the_cell's_moment_μB": 1, "moment_on_the_guest_μB": 0.07, "highest_filled_orbital": {"eV": 0.96, "percent_on_the_guest": 6}, "lowest_empty_orbital": {"eV": 1.7, "percent_on_the_guest": 4}}}}}, "structure": {"host": {"relaxed_in": "r²SCAN+rVV10", "relaxed_by": "our DFT code", "cell": {"a": 3.3, "c": 13.151}, "sites": [["W", "2c", "1/3", "2/3", 0.25], ["Se", "4f", "1/3", "2/3", 0.6234]], "starting_structure": "a measured one from the Crystallography Open Database"}, "defect_in_r²SCAN+rVV10": {"supercell_vectors_Å": [[9.9, 0.0, 0.0], [4.95, 8.574, 0.0], [0.0, 0.0, 13.151]], "the_16_nearest_atoms_from_the_guest_by_charge_Å": {"+1, not settled": [["Se", -2.16, -1.24, -1.24], ["Se", 2.19, -1.22, -1.23], ["Se", 0.04, 2.51, -1.22], ["Se", -1.75, -1.01, 2.29], ["Se", 1.76, -1.0, 2.29], ["Se", 0.02, 2.03, 2.29], ["W", -1.63, 3.02, 0.68], ["W", 1.8, -2.92, 0.68], ["W", -1.79, -2.95, 0.71], ["W", -3.45, -0.07, 0.71], ["W", 1.69, 3.03, 0.7], ["W", 3.47, -0.05, 0.71], ["Se", 0.01, -3.75, -0.93], ["Se", -3.24, 1.89, -0.93], ["Se", 3.27, 1.89, -0.95], ["Se", 0.01, 0.01, -4.28]], "0, not settled": [["Se", 0.02, 2.4, -1.48], ["Se", 2.09, -1.18, -1.49], ["Se", -2.08, -1.19, -1.49], ["Se", 1.82, -1.05, 2.08], ["Se", -1.83, -1.05, 2.08], ["Se", 0.0, 2.1, 2.09], ["W", -1.65, 3.03, 0.41], ["W", 1.81, -2.94, 0.4], ["W", 1.67, 3.03, 0.42], ["W", -1.82, -2.96, 0.43], ["W", 3.47, -0.07, 0.43], ["W", -3.47, -0.08, 0.43], ["Se", 0.0, -3.75, -1.2], ["Se", -3.25, 1.88, -1.2], ["Se", 3.25, 1.88, -1.21], ["Se", 0.01, -3.75, 2.03]], "-1, not settled": [["Se", -1.97, -1.14, -1.72], ["Se", 1.95, -1.16, -1.74], ["Se", -0.02, 2.28, -1.74], ["Se", -1.91, -1.11, 1.85], ["Se", 1.9, -1.13, 1.87], ["Se", -0.03, 2.21, 1.88], ["W", -1.67, 2.97, 0.09], ["W", 1.74, -2.94, 0.08], ["W", 1.61, 3.03, 0.1], ["W", 3.45, -0.13, 0.1], ["W", -1.84, -2.97, 0.09], ["W", -3.5, -0.11, 0.1], ["Se", 3.18, 1.83, -1.52], ["Se", 3.18, 1.84, 1.72], ["Se", -3.3, 1.86, -1.52], ["Se", -0.04, -3.81, -1.52]], "-2, not settled": [["Se", -1.94, -1.13, -1.8], ["Se", -1.93, -1.13, 1.8], ["Se", 1.9, -1.17, 1.82], ["Se", 1.9, -1.17, -1.82], ["Se", -0.05, 2.23, -1.82], ["Se", -0.05, 2.23, 1.83], ["W", -1.68, 2.92, 0.0], ["W", 1.68, -2.94, 0.0], ["W", 1.57, 3.05, 0.0], ["W", 3.44, -0.18, 0.0], ["W", -1.85, -2.98, 0.0], ["W", -3.51, -0.14, 0.0], ["Se", 3.13, 1.8, 1.61], ["Se", 3.13, 1.8, -1.61], ["Se", -3.33, 1.84, 1.6], ["Se", -3.33, 1.84, -1.6]], "-3, not settled": [["Se", -1.93, -1.12, 1.79], ["Se", -1.9, -1.1, -1.84], ["Se", 1.92, -1.14, 1.8], ["Se", -0.03, 2.24, 1.8], ["Se", 1.89, -1.13, -1.85], ["Se", -0.03, 2.21, -1.85], ["W", -1.67, 2.94, -0.03], ["W", 1.71, -2.92, -0.03], ["W", 1.58, 3.02, -0.04], ["W", 3.41, -0.14, -0.04], ["W", -1.79, -2.95, -0.03], ["W", -3.45, -0.09, -0.04], ["Se", 3.2, 1.85, 1.57], ["Se", 3.2, 1.85, -1.64], ["Se", -3.31, 1.88, 1.58], ["Se", -0.03, -3.82, 1.59]]}}}, "notes": {"on all the methods": ["Charges from +2 to −4 were calculated, in a supercell of 54 atoms whose images lie 9.9 Å apart. There, at one mean-value k-point, away from Γ, VASP relaxed 72 defect structures with PBEsol, and then, with r²SCAN+rVV10, the best at each charge that the defect held. A relaxation stops, often at its first step in the second functional, once it is predicted to gain under 4 meV more in the first or 8 meV in the second (16 after its first step), and that gain is counted. One that runs out of steps may have up to 50 meV left. The size correction (after Kumagai and Oba) uses a static permittivity of 6.4 to 14.6 by axis. That correction takes the crystal as uniform, and served for the search's comparisons of sites, structures and spins in PBEsol and r²SCAN+rVV10, and for relaxation energies. For the formation energies and levels it was then replaced, in each functional and supercell, by a like correction for a Gaussian charge in a stack of dielectric slabs, one for each layer, with 0.7 Å of vacuum between them and the same overall permittivities. That includes a dipole across the nearest gap between layers, whose size was matched to the far atoms' potentials. None of the tests against measurements used the slabs. Of the structures in PBEsol, 36 began from random distortions, at charges of +2, +1, 0, −1, −2, −3 and −4. Where PBEsol left other forms near the best there, the lowest few were relaxed in r²SCAN+rVV10 too. That stage found no clearly lower state that is counted.", "This Ba has no valence electron left to give once the defect's charge is −2, so at 0 the further holes are on the host's atoms.", "At a charge of +1, −1 and −2 the larger supercell changed the energy by far more than is usual, so the two cells may have relaxed to different structures, and the energies and levels there are less sure.", "Only the nearest neighbours are listed, so longer bonds may be left out.", "Every value leaves out spin–orbit coupling, which in r²SCAN+rVV10 narrows the host's gap by 0.08 eV (7%).", "The host was relaxed with its symmetry kept. On a coarser k-mesh that both codes took, VASP's gap with the supercell's PAW files differs from our DFT code's in HSE06 by +0.019 eV (+1.3%), and in DD-RSH-CAM by +0.040 eV (+2.7%).", "DD-RSH-CAM's share of exact exchange comes from the electronic permittivity in r²SCAN, and wasn't made self-consistent. Fitted to the screening in the random-phase approximation on r²SCAN's bands, its inverse range is 1.36 Å⁻¹.", "The search can still miss a lower structure. In 91 settled defects of a random sample, twelve further random starting structures at each charge that they held lowered the least energy at some Fermi level by over 0.1 eV in 11, in r²SCAN's first supercell. The median of those falls was 0.4 eV (17% of the gap), and the largest 1.9 eV. Counting unstable charges too, 27 of 424 states fell by over 0.1 eV. This record's values include no such further random structures.", "To scale any error here, 0.1 eV is 6.7% of this crystal's gap in HSE06. The tests and other runs of ours that the methods' notes cite mostly used earlier builds of the programs."], "on r²SCAN+rVV10": ["Aligned by the mean electrostatic potential, HSE06's valence-band top lies 0.20 eV below r²SCAN+rVV10's, and its conduction-band bottom 0.18 eV above r²SCAN+rVV10's, whose gap is 1.12 eV with the supercell's settings. Unless it is said below, a deep level stays put while those edges move, so its depth changes by that edge's shift.", "With r²SCAN+rVV10, VASP also relaxed the states that are stable or nearly so in a larger supercell, of 114 atoms whose images lie 14.4 Å apart, and corrected them likewise. That changed their energies by −0.68 eV at +1, −0.75 eV at −1, −0.69 eV at −2, −0.80 eV at −3 and −0.99 eV at −4. In that cell they and the perfect crystal were last relaxed with four k-points in place of one, which by itself changed their energies by up to 0.04 eV. One more state was run in that cell, but at a charge of 0, a filled level lies too near an empty one there to be sure that it holds its electrons, so its energy is less sure. The results include those changes, while the structures and the relaxation that follows a capture are the first cell's. Any other charge takes the change of the nearest one that was repeated. Counting from the valence-band top, the first cell alone gave (+1/0) at 0.13 eV; (0/−1) at 0.49 eV; (−1/−2) at 0.94 eV; (−2/−3) at 1.37 eV. Not all of that is settled. A still larger cell might move (−2/−3) and the formation energy by up to as much again, either way.", "Where one more hole or electron leaves the structure and the other spins much as they were, the number of such carriers that are taken to move with their band edge grows by at most one, and beyond the stable charges it doesn't fall. ", "At a charge of −2, it has 6 Se at 2.88 Å and 4 W at 3.37 to 3.44 Å, where W had 6 Se at 2.53 Å and 4 W at 3.30 Å. At a charge of −1, with one unpaired electron and 69% of the atoms' spin on four W, it has 6 Se at 2.86 to 2.90 Å and 4 W at 3.41 to 3.46 Å, where W had 6 Se at 2.53 Å and 4 W at 3.30 Å. At a charge of −3, with one unpaired electron and 56% of the atoms' spin on two W, it has 6 Se at 2.87 Å and 6 W at 3.38 to 3.45 Å, where W had 6 Se at 2.53 Å and 6 W at 3.30 Å. At a charge of 0, it has 6 Se at 2.82 to 2.97 Å, where W had 6 Se at 2.53 Å, and lies 0.4 Å off the site, and two Se have formed a bond of 2.87 Å. At a charge of +1, with one unpaired electron and 60% of the atoms' spin on three W and three Se, it has 6 Se at 2.78 to 3.06 Å, where W had 6 Se at 2.53 Å, and lies 0.6 Å off the site, and two Se have formed a bond of 2.78 Å.", "At a charge of −2 the defect can capture a hole from the valence-band top, which frees 1.00 eV. The atoms then move, by 2.0 amu^½ Å in mass-weighted distance, and give 0.05 eV to phonons, so the emission peaks at 0.95 eV. They relax too little within the cell for the phonons' energy to be told from noise, but by a classical estimate the band is 0.11 eV wide at half its height at 300 K. As it came, that energy is 18 meV, for a Huang–Rhys factor of 2.6, which is only for information. The two states' parabolas cross 4.9 eV up, which is the classical barrier to capture without light. Any error in HSE06's gap passes into these energies. With so little relaxation the barrier can't be told from noise either. In our tests of an earlier version of this method in GaN, emission peaks were 0.15 to 0.9 eV too low, or 4 to 26% of its gap. This capture's relaxation rests on one k-point in the first supercell, and has no usable check on more. ", "Each layer's mean position in its plane was held, since in a supercell one defect can make whole layers slide, as it couldn't in a large crystal. The spin isn't settled, since in the first supercell, with two unpaired electrons the charge of 0 lies only about 0.12 eV higher than with none; and with two unpaired electrons the charge of −2 lies only about 0.03 eV higher than with none. That near the conduction-band bottom, and at so high a charge, (−2/−3) may not lie in the gap at all, given the error of the correction for the cell's size.", "At a charge of 0 the larger supercell gave no usable energy for its lowest state, so that charge's energy and levels aren't settled. That charge may be the lowest in mid-gap, so the energy there isn't settled.", "These numbers aren't settled, and are only for information. The charges that came out stable are +1, 0, −1, −2 and −3. With the Fermi level at the valence-band top, the formation energy came out at 7.11 eV at a charge of 0. Counted from the valence-band top, the runs put the level (+1/0) at 0.09 eV and the level (0/−1) at 0.45 eV. In mid-gap the formation energy came out at 6.81 eV.", "At a charge of +2, where it isn't stable, the last carriers may be the band's own, which only so small a cell holds near the defect.", "The chemical potentials rest on energies at 0 K in r²SCAN+rVV10, by our DFT code, of the elements, the host and any competing phases, each relaxed within its symmetry and searched for lower magnetic states in small cells. Those phases were picked from lists of known and predicted crystals by earlier calculations and learned potentials' estimates, so one may have been missed. Unmeasured cells that seem to be only the host with a little of the guest weren't counted."], "on HSE06": ["Our DFT code then relaxed the perfect cell and ten of the defect's structures in HSE06, on the same lattice but without dispersion forces. The perfect cell's atoms moved by up to 0.01 Å, which gained 0.03 eV, and the defect's structures were given the same moves beforehand. The valence-band top and the gap of 1.51 eV are HSE06's by our DFT code for the crystal's own cell, whose atoms were relaxed likewise, but on a k-mesh and with its symmetry kept. That widened the gap by 0.01 eV.", "The study in r²SCAN has these doubts. At a charge of 0 the larger supercell gave no usable energy for its lowest state, so that charge's energy and levels aren't settled. That charge may be the lowest in mid-gap, so the energy there isn't settled. The hybrid started only from its structures, so a level beside a charge of 0 isn't settled here either.", "At each structure's end our DFT code searched for a lower electronic state, with the net spin free. The atoms were held in that search, so it can miss a state that is lower only once they have moved. For the states that count it found none more than 0.03 eV lower.", "With r²SCAN+rVV10, VASP also relaxed the states that are stable or nearly so in a larger supercell, of 114 atoms whose images lie 14.4 Å apart, and corrected them likewise. That changed their energies by −0.68 eV at +1, −0.75 eV at −1, −0.69 eV at −2, −0.80 eV at −3 and −0.99 eV at −4. In that cell they and the perfect crystal were last relaxed with four k-points in place of one, which by itself changed their energies by up to 0.04 eV. One more state was run in that cell, but at a charge of 0, a filled level lies too near an empty one there to be sure that it holds its electrons, so its energy is less sure. HSE06 wasn't run in that cell, and its energies at those charges are given the same changes. A still larger cell might move a level by up to as much again, either way. Any other charge takes the change of the nearest one that was repeated.", "As the Fermi level rises through the gap, the defect's charge seems to go from +1 to 0, then −1, then −2, then −3. (+1/0) isn't settled, and came out 0.01 eV above the valence-band top and 1.51 eV below the conduction-band bottom. (0/−1) isn't settled, and came out 0.37 eV above the valence-band top and 1.14 eV below the conduction-band bottom. (−1/−2) lies 0.92 eV above the valence-band top and 0.59 eV below the conduction-band bottom. (−2/−3) lies 1.24 eV above the valence-band top and 0.27 eV below the conduction-band bottom.", "Counting from the valence-band top, the study from r²SCAN+rVV10's energies, in HSE06's gap of 1.50 eV on r²SCAN's structure, has (+1/0) at 0.09 eV; (0/−1) at 0.45 eV; (−1/−2) at 1.00 eV; (−2/−3) at 1.27 eV. Not all of that study's levels are settled.", "At a charge of −2, with two unpaired electrons and 84% of the atoms' spin on seven W and one Ba, it has 6 Se at 2.87 Å and 6 W at 3.42 Å, where W had 6 Se at 2.52 Å and 6 W at 3.30 Å. At a charge of −1, with one unpaired electron and 82% of the atoms' spin on six W, it has 6 Se at 2.85 to 2.89 Å and 5 W at 3.41 to 3.48 Å, where W had 6 Se at 2.52 Å and 5 W at 3.30 Å. At a charge of −3, with one unpaired electron and 52% of the atoms' spin on two W, it has 6 Se at 2.84 to 2.87 Å and 6 W at 3.38 to 3.44 Å, where W had 6 Se at 2.52 Å and 6 W at 3.30 Å. At a charge of 0, it has 6 Se at 2.82 to 2.96 Å, where W had 6 Se at 2.52 Å, and lies 0.4 Å off the site, and two Se have formed a bond of 2.87 Å. At a charge of +1, with one unpaired electron and 53% of the atoms' spin on three Se and two W, it has 6 Se at 2.78 to 3.05 Å, where W had 6 Se at 2.52 Å, and lies 0.6 Å off the site, and two Se have formed a bond of 2.78 Å.", "The defect's own relaxation in HSE06 gained 0.01 eV at +2, 0.01 eV at +1, 0.02 eV at 0, 0.01 eV at −1, 0.00 eV at −2, 0.01 eV at −3 and 0.02 eV at −4.", "At a charge of −2 the defect can capture a hole from the valence-band top, which frees 0.92 eV. The atoms then move, by 2.0 amu^½ Å in mass-weighted distance, and give 0.05 eV to phonons, so the emission peaks at 0.87 eV. They relax too little within the cell for the phonons' energy to be told from noise, but by a classical estimate the band is 0.12 eV wide at half its height at 300 K. As it came, that energy is 18 meV, for a Huang–Rhys factor of 3.1, which is only for information. The two states' parabolas cross 3.5 eV up, which is the classical barrier to capture without light. Any error in HSE06's gap passes into these energies. With so little relaxation the barrier can't be told from noise either. This hybrid's light, as it's calculated here, wasn't checked against measurement. This capture's relaxation rests on one k-point in the first supercell, and has no usable check on more. ", "Each layer's mean position in its plane was held, since in a supercell one defect can make whole layers slide, as it couldn't in a large crystal. That near the conduction-band bottom, and at so high a charge, (−2/−3) may not lie in the gap at all, given the error of the correction for the cell's size."], "on DD-RSH-CAM": ["Our DFT code then relaxed the perfect cell and eleven of the defect's structures in DD-RSH-CAM, on the same lattice but without dispersion forces. The perfect cell's atoms moved by up to 0.01 Å, which gained 0.02 eV, and the defect's structures were given the same moves beforehand. The valence-band top and the gap of 1.51 eV are DD-RSH-CAM's by our DFT code for the crystal's own cell, whose atoms were relaxed likewise, but on a k-mesh and with its symmetry kept. That widened the gap by 0.01 eV. DD-RSH-CAM's share of exact exchange falls from 100% at short range to 8% at long range, which is the inverse of the crystal's electronic permittivity, and is half way between at 0.4 Å. Where a band edge is made of d levels whose shell isn't full, DD-RSH-CAM's gap can be far too wide: by 1 to 3 eV in the monoxides from MnO to NiO (Liu et al., 2020, J. Phys.: Condens. Matter 32, 015502). In our tests it is 0.7 eV too wide in TiO₂, whose shell is empty, and in LiCoO₂, whose cobalt has no moment, it is 6.5 eV where HSE06 gives 4.2.", "The study in r²SCAN has these doubts. At a charge of 0 the larger supercell gave no usable energy for its lowest state, so that charge's energy and levels aren't settled. That charge may be the lowest in mid-gap, so the energy there isn't settled. The hybrid started only from its structures and what those became in the other hybrid, so a level beside a charge of 0 isn't settled here either.", "At each structure's end our DFT code searched for a lower electronic state, with the net spin free. The atoms were held in that search, so it can miss a state that is lower only once they have moved. For the states that count it found none more than 0.03 eV lower.", "At a charge of −2 the defect was also relaxed from the structure and spin that it has in HSE06, which gave no clearly lower state that it holds tightly.", "With r²SCAN+rVV10, VASP also relaxed the states that are stable or nearly so in a larger supercell, of 114 atoms whose images lie 14.4 Å apart, and corrected them likewise. That changed their energies by −0.68 eV at +1, −0.75 eV at −1, −0.69 eV at −2, −0.80 eV at −3 and −0.99 eV at −4. In that cell they and the perfect crystal were last relaxed with four k-points in place of one, which by itself changed their energies by up to 0.04 eV. One more state was run in that cell, but at a charge of 0, a filled level lies too near an empty one there to be sure that it holds its electrons, so its energy is less sure. DD-RSH-CAM wasn't run in that cell, and its energies at those charges are given the same changes. A still larger cell might move a level by up to as much again, either way. Any other charge takes the change of the nearest one that was repeated.", "As the Fermi level rises through the gap, the defect's charge seems to go from +1 to 0, then −1, then −2, then −3. (+1/0) isn't settled, and came out 0.09 eV above the valence-band top and 1.42 eV below the conduction-band bottom. (0/−1) isn't settled, and came out 0.41 eV above the valence-band top and 1.10 eV below the conduction-band bottom. (−1/−2) lies 1.00 eV above the valence-band top and 0.51 eV below the conduction-band bottom. (−2/−3) lies 1.20 eV above the valence-band top and 0.31 eV below the conduction-band bottom.", "Counting from the valence-band top, the study from r²SCAN+rVV10's energies, in HSE06's gap of 1.5 eV, has (+1/0) at 0.09 eV; (0/−1) at 0.45 eV; (−1/−2) at 1.00 eV; (−2/−3) at 1.27 eV. That puts (+1/0) 1.41 eV, (0/−1) 1.05 eV, (−1/−2) 0.51 eV and (−2/−3) 0.24 eV below HSE06's conduction-band bottom. Not all of that study's levels are settled.", "At a charge of −2, it has 6 Se at 2.88 Å and 5 W at 3.38 to 3.50 Å, where W had 6 Se at 2.52 Å and 5 W at 3.30 Å. At a charge of −1, with one unpaired electron and 82% of the atoms' spin on six W, it has 6 Se at 2.86 to 2.90 Å and 6 W at 3.41 to 3.48 Å, where W had 6 Se at 2.52 Å and 6 W at 3.30 Å. At a charge of −3, with one unpaired electron and 51% of the atoms' spin on two W, it has 6 Se at 2.85 to 2.88 Å and 6 W at 3.38 to 3.44 Å, where W had 6 Se at 2.52 Å and 6 W at 3.30 Å. At a charge of 0, it has 6 Se at 2.82 to 2.97 Å, where W had 6 Se at 2.52 Å, and lies 0.4 Å off the site, and two Se have formed a bond of 2.87 Å. At a charge of +1, with one unpaired electron and 56% of the atoms' spin on three Se and two W, it has 6 Se at 2.78 to 3.06 Å, where W had 6 Se at 2.52 Å, and lies 0.6 Å off the site, and two Se have formed a bond of 2.78 Å.", "The defect's own relaxation in DD-RSH-CAM gained 0.01 eV at +2, 0.01 eV at +1, 0.01 eV at 0, 0.01 eV at −1, 0.00 eV at −2, 0.01 eV at −3 and 0.01 eV at −4.", "At a charge of −2 the defect can capture a hole from the valence-band top, which frees 1.00 eV. The atoms then move, by 2.0 amu^½ Å in mass-weighted distance, and give 0.05 eV to phonons, so the emission peaks at 0.95 eV. They relax too little within the cell for the phonons' energy to be told from noise, but by a classical estimate the band is 0.11 eV wide at half its height at 300 K. As it came, that energy is 18 meV, for a Huang–Rhys factor of 2.5, which is only for information. The two states' parabolas cross 5.0 eV up, which is the classical barrier to capture without light. Any error in DD-RSH-CAM's gap passes into these energies. With so little relaxation the barrier can't be told from noise either. This hybrid's light, as it's calculated here, wasn't checked against measurement. This capture's relaxation rests on one k-point in the first supercell, and has no usable check on more. ", "Each layer's mean position in its plane was held, since in a supercell one defect can make whole layers slide, as it couldn't in a large crystal.", "The charge −2 is stable by only 0.10 eV, which is within this method's error, so it may not be stable at all."]}, "run_times": ["HSE06 single point, with a search for lower states, in our DFT code (54 atoms): 301 s on 8 vCPUs (AMD EPYC).", "HSE06 relaxation, with a search for lower states, in our DFT code, 11 runs (54 atoms): 198 to 3,448 s each on 8 vCPUs (AMD EPYC, Intel Xeon).", "HSE06 band edges of the host in our DFT code (6 atoms): 7 s on 16 vCPUs (AMD EPYC).", "HSE06 relaxation of the host's own cell in our DFT code (6 atoms): 26 s on 8 vCPUs (Intel Xeon).", "HSE06 band edges of the host in our DFT code (6 atoms): 41 s on 8 vCPUs (Intel Xeon).", "DD-RSH-CAM single point, with a search for lower states, in our DFT code, 2 runs (54 atoms): 548 to 1,127 s each on 8 vCPUs (AMD EPYC, Intel Xeon).", "DD-RSH-CAM relaxation, with a search for lower states, in our DFT code, 11 runs (54 atoms): 205 to 4,252 s each on 8 vCPUs (AMD EPYC, Intel Xeon).", "DD-RSH-CAM band edges of the host in our DFT code (6 atoms): 7 s on 16 vCPUs (AMD EPYC).", "DD-RSH-CAM relaxation of the host's own cell in our DFT code (6 atoms): 17 s on 8 vCPUs (Intel Xeon).", "DD-RSH-CAM band edges of the host in our DFT code (6 atoms): 17 s on 8 vCPUs (AMD EPYC).", "HSE06 single point, with a search for lower states, in our DFT code (54 atoms): 16 s on one H200.", "DD-RSH-CAM relaxation, with a search for lower states, in our DFT code (54 atoms): 39 s on one H200.", "HSE06 single point of a reference in our DFT code, 2 runs (1 atoms): 14 to 27 s each on 8 vCPUs (AMD EPYC, Intel Xeon).", "r²SCAN+rVV10 single point, with a search for lower states, in our DFT code, 6 runs (54 atoms): 135 to 509 s each on 8 vCPUs (AMD EPYC, Intel Xeon).", "r²SCAN+rVV10 single point of a reference in our DFT code, 2 runs (1 atoms): 3 to 5 s each on 8 vCPUs (AMD EPYC, Intel Xeon).", "G₀W₀ of the host in our DFT code (6 atoms): 12 s on 16 vCPUs (AMD EPYC).", "G₀W₀ of a doped supercell in our DFT code, 2 runs (54 atoms): 104 to 129 s each on 16 vCPUs (AMD EPYC)."]}